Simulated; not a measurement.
{"formula": "ScNiBi", "space_group": "F-43m", "property": "Seebeck coefficient against doping and temperature", "of": {"carriers": "holes"}, "method": {"name": "Boltzmann equation at a constant relaxation time, on HSE06's bands with spin–orbit coupling, as our own script fitted them to its levels and r²SCAN's", "program": "The DFT code and BoltzTraP2 26.3.1", "known_error": "In our tests on 16 doped crystals with gaps under 1 eV in r²SCAN, it missed 66 measured coefficients by 20 μV/K in the median, and nine in ten by under 70."}, "notes": ["BoltzTraP2 interpolated the bands from 171 k-points that symmetry leaves distinct, and misses further points near the edges by about 1 meV.", "Each mass is that of one parabolic band with as many holes and the same conductivity or Seebeck coefficient. Those are of the holes alone, and count the undoped crystal's own among them.", "While one sign of carrier conducts, the coefficient depends on how the relaxation time changes with energy, and not on its length. The second set of values has scattering in proportion to the density of states, which in doped crystals missed measurements by more, nearly always falling short, and sometimes had the wrong sign.", "The highest power factor is sought among the dopings of 10¹⁷ to 10²¹ per cm³ that give the coefficient the carriers' own sign, and leave the Fermi level within 0.5 eV of the gap.", "Doping only moves the Fermi level in the static crystal's bands, which is crude at 10²¹ per cm³. Phonon drag and polarons are left out, and whether the crystal can be so doped or so heated isn't calculated.", "The remaining notes are on the crystal's structure and ground state.", "Without spin–orbit coupling, the gap in r²SCAN of a compound of Pb, Bi or Po can be far wider than the real one, as it is in PbTe and Bi₂Te₃."], "caution": "Some of these results are doubtful; see the notes after them.", "structure": {"cell": {"a": 6.21}, "sites": [["Sc", "4a", 0, 0, 0], ["Ni", "4c", 0.25, 0.25, 0.25], ["Bi", "4b", 0.5, 0.5, 0.5]], "relaxed_in": "r²SCAN", "starting_structure": "a calculated one from the Materials Project"}, "values": {"net_doping_per_cm3": [1e+18, 1e+19, 1e+20, 1e+21], "seebeck_coefficient_microvolt_per_K": {"300 K": [186, 248, 94, 23], "600 K": [5, 78, 153, 46], "900 K": [-12, 10, 132, 69]}, "seebeck_coefficient_with_scattering_by_density_of_states_microvolt_per_K": {"300 K": [302, 205, 63, 7], "600 K": [159, 174, 114, 16], "900 K": [117, 123, 128, 26]}, "conductivity_over_relaxation_time_1e18_per_ohm_m_s": {"300 K": [0.14, 0.67, 6.4, 52], "600 K": [1.7, 1.8, 6.4, 51], "900 K": [5.2, 5.2, 7.7, 50]}, "undoped_seebeck_coefficient_microvolt_per_K": {"300 K": 33, "600 K": -3, "900 K": -14}, "undoped_seebeck_coefficient_with_scattering_by_density_of_states_microvolt_per_K": {"300 K": 277, "600 K": 157, "900 K": 116}, "undoped_conductivity_over_relaxation_time_1e18_per_ohm_m_s": {"300 K": 0.12, "600 K": 1.7, "900 K": 5.2}, "undoped_carriers_of_each_sign_per_cm3": {"300 K": 1e+18, "600 K": 1.5e+19, "900 K": 4.8e+19}, "fermi_level_below_the_valence_band_top_eV": {"300 K": [-0.06, 0.0, 0.1, 0.45], "600 K": [-0.05, -0.03, 0.08, 0.44], "900 K": [-0.03, -0.02, 0.06, 0.43]}, "conductivity_mass_in_electron_masses": {"300 K": [0.42, 0.42, 0.44, 0.54], "600 K": [0.44, 0.44, 0.45, 0.55], "900 K": [0.46, 0.46, 0.47, 0.56]}, "seebeck_mass_in_electron_masses": {"300 K": [0.7, 0.71, 0.72, 0.75], "600 K": [0.72, 0.72, 0.73, 0.77], "900 K": [0.74, 0.74, 0.74, 0.79]}, "highest_power_factor_over_relaxation_time_1e10_W_per_m_K2_s": {"300 K": 6.0, "600 K": 16, "900 K": 27}, "doping_at_that_power_factor_per_cm3": {"300 K": 5e+19, "600 K": 2e+20, "900 K": 4e+20}, "seebeck_coefficient_at_that_power_factor_microvolt_per_K": {"300 K": 130, "600 K": 119, "900 K": 110}, "gap_of_these_bands_eV": 0.18}, "ground_state": {"method": "r²SCAN", "program": "dft", "energy_above_hull_meV_per_atom": 0, "magnetic_order": "none"}, "notes_on_the_results": {"notes": ["The bands are r²SCAN's, corrected by a fit to HSE06's own levels at 58 k-points. Near the edges the fit misses a point that is left out of it by about 4 meV, on average.", "The bands have a gap of 0.18 eV, against a gap of 0.21 eV in r²SCAN with spin–orbit coupling.", "Within 0.3 eV of their top, the valence bands have maxima at Γ (one valley, shared by 2 bands).", "The undoped crystal's own electrons and holes change the coefficient by 10 μV/K or more up to 10¹⁸ per cm³ at 300 K, up to 10¹⁹ at 600 K and up to 10²⁰ at 900 K, and the second set's often at heavier doping and lower temperature too. Those values, of which some even have their sign reversed, hang on the gap, and on giving electrons and holes the same relaxation time.", "The undoped values hang on the gap, and the coefficient above all on the assumption that electrons and holes have the same relaxation time. At 600 and 900 K the two sets disagree even in its sign, so the bands alone don't settle it."]}, "run_times": {"this_property": ["r²SCAN+SOC single point with band energies, 6 runs (3 atoms, 7×7×7 k-mesh): from 9 s (bands at 7 k-points) to 22 s (bands at 85 k-points) on 4 vCPUs (AMD EPYC), summing to 89 s.", "Gaussian-process model of a hybrid's correction to the bands, 3 runs: 1 s each on 4 vCPUs (Intel Xeon), summing to 3 s.", "HSE06+SOC single point with band energies, 2 runs (3 atoms, 5×5×5 k-mesh, light settings): 52 s (bands at 28 k-points) and 58 s (bands at 20 k-points) on 16 vCPUs (AMD EPYC).", "BoltzTraP2, band interpolation and Boltzmann transport (3 atoms, 10 bands, 171 irreducible k-points): 17 s on 4 vCPUs (Intel Xeon).", "BoltzTraP2, band interpolation and search for valleys (3 atoms, 10 bands, 171 irreducible k-points): 23 s on 4 vCPUs (Intel Xeon).", "Together these used 38 vCPU-minutes."]}}